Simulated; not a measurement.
{"formula": "Sc2IrPt", "space_group": "P4/mmm", "property": "Bader charges", "method": {"name": "r²SCAN, with Bader's analysis of the density", "program": "our DFT code", "known_error": "In our tests on over 100 crystals, our DFT code's and VASP's mean charges of an element differed by 0.01 e in the median, and by about 0.3 e at most, in perchlorates, where our DFT code's match a calculation with all the electrons."}, "notes": ["A Bader charge is not an oxidation state: in a salt it's usually smaller, and in an alloy it also counts how the atoms share the space.", "Our own script averages the atoms' charges, and gives any maximum of the density on a bond between two like atoms of a non-metal or metalloid to those atoms.", "Electrons between the atoms, as in an electride, count as an atom's unless the density has a maximum there.", "The values leave out spin–orbit coupling."], "caution": "The crystal's structure or ground state is in some doubt; see the notes after the results.", "structure": {"cell": {"a": 4.635, "c": 3.192}, "sites": [["Sc", "2e", 0, 0.5, 0.5], ["Ir", "1a", 0, 0, 0], ["Pt", "1c", 0.5, 0.5, 0]], "relaxed_in": "r²SCAN", "starting_structure": "a calculated one from the Alexandria database"}, "values": {"mean_charges_e": {"Sc": 1.66, "Ir": -1.71, "Pt": -1.61}, "mean_basin_volumes_Å3": {"Sc": 9.8, "Ir": 24.8, "Pt": 24.2}}, "ground_state": {"method": "r²SCAN", "program": "our DFT code", "energy_above_hull_meV_per_atom": 25, "magnetic_order": "none"}, "notes_on_the_results": {"notes": ["The remaining notes are on the crystal's structure and ground state.", "The crystal's relaxation began in space group Cmmm with 4 atoms in the primitive cell, and ended within 0.03 Å of the higher symmetry of space group P4/mmm.", "Another structure of this formula, one from Alexandria in space group P4/mmm too but with its atoms arranged differently, lies 11 meV per atom below the crystal."]}, "run_times": {"this_property": ["Our DFT code, r²SCAN single point with Bader charges (4 atoms, 2,940 k-points): 31 s on 4 vCPUs (Intel Xeon)."]}}